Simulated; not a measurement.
{"film": "amorphous In–Zn oxide (In:Zn = 1:1)", "defect": "a doubly ionised oxygen vacancy", "series": "Oxygen vacancies in whole cells of amorphous In–Ga–Zn oxides, from film to film", "method": "Plane-wave PAW DFT in our DFT code, at the one k-point (¼, ¼, ¼) and at the film's own fixed lattice. r²SCAN found the structures, with the middle of a smooth cutoff at 330 eV in the searches and then at 540 eV. HSE06, DD-PBE0 and HISS are single points at those structures, at 510 eV. DD-PBE0 has 1/ε∞ = 0.248 of exact exchange, by the film's calculated ε∞, and HISS is a double range-separated hybrid. An even number of electrons was relaxed without spin, and then tested for a lower magnetic state in r²SCAN, but not in the hybrids. \"HSE06, relaxed\" has each structure converged again in HSE06. The search alone was at the k-point (½, ½, ½). A site is named by the metals about its O in the perfect film. A vacancy's site is the O's place that is left over when all O are matched to those by the least movement. The vacancy was relaxed at every O, and again with each near O halfway into it. Further starts came from a learned potential, which relaxed nine hard shakes at every O, and annealed the 16 lowest sites for 16 ps at up to 900 K. The neutral vacancy was relaxed at every O and about the lowest ionised forms, with metals drawn together, but had no anneal of its own, which may raise the level. A neutral form counts only if it keeps its electrons, though one that gives them to the conduction band may lie lower. A minimum or a hop wasn't kept if its atoms that move over 0.5 Å (16 or more, for a neutral form) form a chain across the cell, and so join their own images. A glass can relax for good when it's disturbed. So at low or limiting minima the defect was undone and the film relaxed, and any gain of over 0.05 eV was added back there, and at each minimum that is nearer to that film than to the first. That test can miss a gain, so a low site may still owe some of its depth to one. It can also find a gain that a form hadn't taken, which puts that form too high. A vacancy's O was put back in its own place and in other holes, 24 of them for the lowest sites. A minimum's chain across the cell was counted from the first film. But once the search had ended, up to two refused minima of charge +2 were tested further, if they lay over 0.05 eV under the lowest and had no chain as counted from a film that had relaxed for good. Each was kept if it stayed that low after more tests for a gain, and also after allowing for its change against plain vacancies in a cell four times as large. A gain that those tests found was also added back at any kept minimum that is nearer to its film than to every earlier one. The table's energies are r²SCAN single points at 540 eV on the search's structures. An O's lowest minimum may also be one that the search for hops came upon, and the low sites were searched hardest. The cell's lowest were relaxed again at 540 eV. A linear fit of ours, of the hybrids' energies to interatomic distances, then picked any further minima of charge +2 that a hybrid might put under the lowest, and up to three of those were converged too. One was passed over if it lay in another relaxed film, or if its own or a neighbour's undoing showed a gain in r²SCAN, or by that fit one of over half its depth in a hybrid. No value is the fit's. A formation energy has the Fermi level at the same method's conduction edge, with the atoms at rest, counts O from ½O₂ and H from ½H₂, and has Kumagai and Oba's correction for a charge's images, as the mean over the cell's converged structures at that charge. The level is the Fermi level at which the lowest forms that were found at the two charges tie, wherever they lie in the cell. It's counted from that edge, so one in the gap is negative. Lengths, charges and harmonic wavenumbers are r²SCAN's. In, Ga and Zn count as bonded to O within 2.65, 2.35 and 2.5 Å, and to H within 2.45, 2.2 and 2.25. A bond to O is broken or made if it passes that by 0.15 Å on both sides.", "film's_making": "The film is modelled by 7 cubic, periodic and stoichiometric cells of 162 atoms, with no surface and no hydrogen of their own. A learned potential cooled each from a melt, at 10 K/ps from 1,900 to 700 K, at no pressure. 5 more of this film's cells were dropped for beginning to crystallise. r²SCAN relaxed the cells to zero pressure, though a cube keeps a shear stress of about 1 GPa, and aged them: it put a vacancy (neutral, and +2) or a proton at each O, or a hydride beside each metal atom, relaxed, undid that and relaxed again, and kept any form that was over 0.04 eV lower with no O–O or metal–metal bond. A wider search can still find lower ones. A sputtered or ALD film isn't made so, and its structure may differ.", "known_errors": "In six cells of different compositions, r²SCAN's search for the ionised vacancy went on with more starts at every O, about 65% more hops and a longer anneal at 1,000 K, which lowered the lowest site in two, by 0.05 and 0.15 eV (2 and 10% of the long-range barrier). None of those cells was of lowered density. A minimum that is nearer to several relaxed films than to the first takes the greatest of their gains, which may be too much. At the search's own sites every method takes r²SCAN's gain, which the lowest has in about a third of the cells. Some of a site's depth in a hybrid may be a gain of the film's that r²SCAN lacks. The remaining tests were of defects at single sites in such films. Forms in five compositions were relaxed again in cells eight times as large, in r²SCAN at the lower cutoff and with no new search. Some bare vacancies then gave their electrons to the band, and fell by 0.4 to 1.5 eV (30% of r²SCAN's gap or more), so the small cell can hold forms that a film wouldn't. They were all three neutral ones whose filled level lay within 0.3 eV of the conduction edge, three of 13 from there to 0.7, and seven of nine at +1 within 0.6, but none of 13 deeper forms. With electrons kept at the defect, 39 levels moved by 0.05 eV (root mean square; 4% of that gap), and 81 formation energies by 0.06, but 20 others, in which more than five atoms move over 0.5 Å, by 0.18 (15%). At the same structures, 16 r²SCAN levels differed in VASP by 0.04 eV, and 40 formation energies by 0.07 (root mean squares; 3 and 5% of the gap). From each method's conduction edge, 29 levels lay on average 0.57 eV higher in r²SCAN than in the RPA with G₀W₀'s edge, and 0.40 higher in HSE06 (19 and 14% of G₀W₀'s gap). DD-PBE0's and HISS's differed from the RPA's by 2 and 5% of it (root mean squares), though their gaps are 17% wider.", "lab_check": "We found no measured thermodynamic level or formation energy of this defect in an amorphous film, so those and their trends with composition are unchecked. In crystalline ZnO, each method makes the vacancy deep, with no stable +1 charge, as is observed. Its filled level's depth there was 32% (1.0 eV) less than its absorption peak's energy in HSE06, which misses our bar of 0.8 eV, and 9 to 11% less in DD-PBE0 and HISS. With no bar set, 53 neutral vacancies' filled levels in amorphous InGaZnO₄ were compared with the mean optical depths of states in two sorts of transistor, which were put down to vacancies only by comparison with DFT. On average HSE06's were 17 and 31% too shallow, DD-PBE0's 36 and 13% too deep, and HISS's within 15%. HSE06's gap of amorphous InGaZnO₄ is 21% under measured ones, and DD-PBE0's and HISS's are 8 to 9% over.", "cell": {"name": "cell 6", "atoms": "In36 Zn36 O90", "side_Å": 12.78, "film's_density_g/cm³": 6.32, "defects_per_cm³": "5e+20"}, "table_in_r²SCAN": {"columns": "the O that was taken out and its metals; after a plain relaxation, the O whose place is vacant, the furthest move of an atom in Å and the energy; and the energy of the lowest minimum that was found with the first O's place vacant. Energies are in eV, over the table's lowest.", "rows": ["72 In2Zn2 72 0.8 0.77 0.73", "73 In3 73 0.4 0.88 0.79", "74 In2Zn2 74 0.6 2.49 2.31", "75 Zn4 75 1.2 1.61 1.35", "76 In3Zn 108 1.7 1.56 none", "77 InZn3 77 0.4 1.32 0.35", "78 In2Zn2 78 0.3 1.33 1.14", "79 In2Zn2 79 0.6 1.23 0.98", "80 In3Zn 80 0.4 1.13 1.13", "81 In2Zn2 116 2.2 0.78 1.72", "83 In2Zn2 83 0.7 2.09 2.09", "84 In2Zn2 84 0.6 1.79 1.79", "85 In3Zn 85 0.8 1.13 0.70", "86 In2Zn2 86 0.7 2.52 1.74", "87 InZn3 116 1.9 0.31 0.86", "88 In2Zn 88 1.1 0.50 0.50", "89 In2Zn2 89 0.5 1.34 1.19", "90 In2Zn 133 2.2 0.18 none", "91 In3Zn 91 0.9 2.04 2.04", "92 In3Zn 141 1.6 0.60 none", "93 In3Zn2 93 0.5 1.34 1.34", "94 InZn3 94 0.7 0.50 0.22", "95 In2Zn2 95 0.7 1.35 1.35", "96 In2Zn2 96 0.7 0.72 0.70", "97 InZn3 97 0.9 1.60 1.58", "98 In2Zn2 98 0.6 1.32 1.32", "99 In2Zn2 108 2.3 1.22 1.43", "100 In3Zn 100 0.6 1.33 1.33", "101 In3Zn 101 1.0 1.46 1.46", "102 InZn3 102 0.7 1.47 1.47", "103 In2Zn2 103 1.5 1.63 1.63", "104 In2Zn2 104 1.6 0.76 0.48", "105 In2Zn2 105 0.5 1.20 1.20", "106 In3Zn 106 1.4 0.29 0.29", "107 In2Zn2 107 1.5 0.90 0.53", "108 In4 108 0.4 1.09 0.89", "109 InZn3 109 0.5 1.18 0.70", "110 In3Zn 116 1.5 0.84 1.14", "111 In4 88 2.4 0.50 0.82", "112 InZn3 112 1.3 0.72 0.72", "113 In2Zn 113 1.3 0.77 0.68", "114 InZn3 114 0.9 1.84 1.37", "115 InZn3 115 0.8 1.72 1.72", "116 In2Zn2 116 0.6 0.43 0.00", "117 In2Zn2 117 1.1 1.69 1.69", "118 InZn3 118 1.0 1.22 1.12", "119 In3Zn 119 0.7 1.83 1.53", "120 In3Zn2 120 0.4 1.71 1.71", "121 In2Zn2 121 0.9 1.25 0.94", "123 In2Zn2 123 0.7 0.19 0.11", "124 In3Zn 124 1.1 1.55 1.25", "125 In2Zn2 125 0.9 2.18 2.18", "126 In3 126 1.2 1.08 0.55", "127 In3Zn 127 0.6 1.39 1.39", "128 In3Zn 128 0.7 1.62 1.44", "129 InZn2 129 1.0 0.35 0.15", "130 In2Zn2 130 1.4 0.46 0.46", "131 InZn2 131 0.9 1.14 0.76", "132 InZn3 132 0.6 1.82 1.82", "133 In4 133 1.1 0.18 0.15", "134 In3 134 0.5 1.22 1.22", "135 InZn3 135 0.5 1.11 0.85", "136 In2Zn 136 1.0 0.71 0.40", "137 In2Zn2 137 1.2 0.76 0.64", "138 In2Zn 138 0.9 1.80 1.80", "139 InZn3 154 1.9 0.89 0.87", "140 In3 140 0.4 1.12 1.04", "141 In2Zn2 141 1.4 0.60 0.42", "142 In2Zn2 142 0.7 1.39 0.94", "143 In3Zn 143 1.0 1.55 1.55", "144 In3Zn 144 0.7 1.62 1.62", "145 In4 145 1.0 0.90 0.39", "146 InZn3 146 1.0 1.26 1.26", "147 In2Zn2 147 0.8 2.10 2.10", "148 In2Zn2 148 1.1 1.47 1.47", "149 In3Zn2 149 0.4 0.98 0.61", "150 InZn3 150 0.4 2.74 1.98", "151 InZn2 151 0.8 1.60 1.60", "152 In2Zn2 152 0.7 1.76 1.73", "153 In2Zn2 153 0.5 2.73 2.50", "154 In2Zn 154 0.6 1.07 0.76", "155 In2Zn2 155 0.4 1.48 1.11", "156 In2Zn2 156 1.5 1.00 1.00", "157 In2Zn 157 0.5 2.04 1.51", "158 In3Zn 158 1.0 1.55 1.55", "159 In4 159 0.3 1.36 1.36", "160 InZn3 160 0.6 1.33 1.12", "161 In4 161 1.2 0.72 0.56"], "after_a_plain_relaxation": {"mean_eV": 1.25, "standard_deviation_eV": 0.57, "mean_by_metals_eV": {"In4": "0.79 at 6 sites", "In2Zn": "1.01 at 7 sites", "InZn2": "1.03 at 3 sites", "In3": "1.07 at 4 sites", "InZn3": "1.31 at 16 sites", "In3Zn": "1.34 at 16 sites", "In3Zn2": "1.34 at 3 sites", "In2Zn2": "1.34 at 32 sites"}}}, "O_whose_plain_relaxation_failed_or_spanned_the_cell": {"In3": 1, "In4": 1}, "cell's_gap_eV": {"r²SCAN": 0.87, "HSE06": 1.94, "DD-PBE0": 2.61, "HISS": 2.83, "HSE06, relaxed": 2.01}, "lowest_at_charge_+2": [{"site": "O 116 (In2Zn2)", "its_metals_in_the_perfect_film_(and_how_many_O_each_has)": "Zn at 1.98 Å (4 O), In at 2.15 Å (5 O), In at 2.16 Å (5 O), Zn at 2.20 Å (5 O)", "film's_change": {"furthest_move": "Zn by 1.45 Å", "move_over_0.5_Å": "4 Zn, 6 O and 2 In", "bonds_broken": "1 In–O and 6 Zn–O", "bonds_made": "5 In–O and 8 Zn–O"}, "atoms_within_3.5_Å_xyz": "O -0.04 1.61 0.80; In -1.99 0.68 0.64; Zn 1.76 1.41 -0.04; O -1.85 0.13 -1.35; Zn -0.30 0.94 -2.26; In 0.91 -2.33 1.02; O 1.74 0.86 -1.95; O 0.48 -0.97 2.54; Zn -1.41 -1.80 -1.75; O -0.78 -2.77 -0.19; O 2.07 -1.94 -0.70; Zn 0.03 1.09 2.81; O -0.17 -0.94 -3.01; O 3.08 0.33 0.92; O -3.13 -1.08 0.97; O -1.99 0.87 2.70", "formation_energy_eV": {"r²SCAN": 1.67, "HSE06": 1.9, "DD-PBE0": 2.52, "HISS": 3.15, "HSE06, relaxed": 1.97}}, {"site": "O 116 (In2Zn2)", "its_metals_in_the_perfect_film_(and_how_many_O_each_has)": "Zn at 1.98 Å (4 O), In at 2.15 Å (5 O), In at 2.16 Å (5 O), Zn at 2.20 Å (5 O)", "film's_change": {"furthest_move": "Zn by 1.39 Å", "move_over_0.5_Å": "3 Zn, 4 O and 2 In", "bonds_broken": "1 In–O and 6 Zn–O", "bonds_made": "5 In–O and 8 Zn–O"}, "atoms_within_3.5_Å_xyz": "O -0.03 1.63 0.78; In -2.01 0.72 0.63; O -1.81 0.10 -1.33; Zn 1.78 1.41 -0.04; Zn -0.27 0.93 -2.24; In 0.89 -2.33 1.02; O 0.46 -0.95 2.52; O 1.76 0.85 -1.95; Zn -1.39 -1.83 -1.76; O -0.80 -2.80 -0.19; O 2.06 -1.94 -0.71; Zn 0.02 1.12 2.80; O -0.17 -0.94 -3.02; O 3.10 0.32 0.91; O -2.01 0.90 2.67; O -3.16 -1.06 0.94", "formation_energy_eV": {"r²SCAN": 1.67, "HSE06": 1.88, "DD-PBE0": 2.49, "HISS": 3.08, "HSE06, relaxed": 1.96}}, {"site": "O 116 (In2Zn2)", "its_metals_in_the_perfect_film_(and_how_many_O_each_has)": "Zn at 1.98 Å (4 O), In at 2.15 Å (5 O), In at 2.16 Å (5 O), Zn at 2.20 Å (5 O)", "film's_change": {"furthest_move": "Zn by 1.29 Å", "move_over_0.5_Å": "5 Zn, 5 O and 3 In", "bonds_broken": "1 In–O and 5 Zn–O", "bonds_made": "5 In–O and 9 Zn–O"}, "atoms_within_3.5_Å_xyz": "O -0.03 1.60 0.84; In -1.97 0.68 0.65; Zn 1.74 1.39 -0.06; O -1.86 0.17 -1.37; Zn -0.36 0.98 -2.39; In 0.91 -2.31 1.05; O 1.71 0.88 -1.98; O 0.43 -1.00 2.61; Zn -1.42 -1.76 -1.72; O -0.78 -2.74 -0.17; O 2.06 -1.93 -0.69; Zn 0.04 1.06 2.84; O -0.18 -0.97 -3.00; O 3.05 0.32 0.94; O -3.15 -1.07 0.96; O -1.98 0.80 2.73", "formation_energy_eV": {"r²SCAN": 1.71, "HSE06": 2.05, "DD-PBE0": 2.66, "HISS": 3.46, "HSE06, relaxed": 1.97}, "notes": ["Converging it again in HSE06 moved an atom by 0.4 Å, to the same structure as another site, so the two count once in relaxed HSE06."]}, {"site": "O 133 (In4)", "its_metals_in_the_perfect_film_(and_how_many_O_each_has)": "In at 2.11 Å (5 O), In at 2.19 Å (6 O), In at 2.24 Å (6 O), In at 2.27 Å (5 O)", "film's_change": {"furthest_move": "In by 1.06 Å", "move_over_0.5_Å": "1 In, 1 Zn and 2 O", "bonds_broken": "1 In–O and 1 Zn–O", "bonds_made": "2 In–O and 1 Zn–O"}, "atoms_within_3.5_Å_xyz": "O 0.50 1.03 1.87; In 0.03 0.42 -2.27; In 0.91 -2.27 0.14; O -1.93 0.46 -1.47; O 1.92 1.06 -1.22; In 1.21 2.25 0.41; O 0.99 -1.47 -1.92; O 2.57 -1.19 0.97; O -1.04 -2.76 -0.54; Zn 1.52 -0.49 2.54; In -3.09 0.41 0.33; O 0.28 -2.08 2.34; O -2.30 -0.26 2.47; In -1.41 1.74 2.55; O -2.40 2.26 0.85; Zn 3.48 -0.07 -0.39", "formation_energy_eV": {"r²SCAN": 1.85, "HSE06": 1.86, "DD-PBE0": 2.47, "HISS": 2.76, "HSE06, relaxed": 1.94}, "notes": ["The fit picked this site."]}], "lowest_at_charge_0,_from_217_starts": [{"site": "O 161 (In4)", "trapped_electrons": {"of_the_highest_filled_level": "In with 3 O has 26% (and gains 0.77 e), Zn with 3 O has 9% (and gains 0.14 e)", "closest_of_those_metals": "In–Zn at 2.63 Å, against 3.38 in the perfect film"}, "film's_change": {"furthest_move": "Zn by 0.92 Å", "move_over_0.5_Å": "1 Zn, 2 In and 4 O", "bonds_broken": "1 In–O and 1 Zn–O", "bonds_made": "3 In–O"}, "atoms_within_3.5_Å_xyz": "In 2.01 -0.63 -0.49; In -0.99 1.35 -1.65; O -2.08 -0.45 -1.23; In -1.93 -1.53 0.56; O -0.89 2.35 0.31; O 0.89 0.34 2.41; O 0.15 -0.01 -2.76; Zn 2.27 1.19 1.38; In -0.66 1.63 2.35; O -2.34 0.25 1.76; Zn -0.75 -1.69 -2.42; O 1.35 -2.41 -1.42; O -0.61 -2.64 1.70; O -1.34 -3.01 -0.99", "formation_energy_eV": {"r²SCAN": 2.49, "HSE06": 2.32, "DD-PBE0": 2.34, "HISS": 2.81, "HSE06, relaxed": 2.31}, "notes": ["Here, in r²SCAN, the highest filled level lies over the conduction edge or within 0.3 eV of it, so in a larger cell the band may take its electrons."]}, {"site": "O 113 (In2Zn)", "trapped_electrons": {"of_the_highest_filled_level": "In with 4 O has 16% (and gains 0.63 e), Zn with 3 O has 14% (and gains 0.38 e)", "closest_of_those_metals": "In–Zn at 2.53 Å, against 2.94 in the perfect film"}, "film's_change": {"furthest_move": "In by 0.33 Å"}, "atoms_within_3.5_Å_xyz": "Zn 1.00 1.26 -0.40; In -1.51 0.92 -0.55; In -0.33 -0.61 2.06; O -1.13 -0.43 -2.36; O -0.87 1.39 2.39; O 2.82 0.87 -0.20; O 1.79 -0.31 2.33; O 0.26 -2.68 1.69; O 0.82 2.55 -1.85; O -2.33 -1.35 1.89; O 2.14 -1.83 -1.70; In 0.69 -0.99 -3.07", "formation_energy_eV": {"r²SCAN": 2.75, "HSE06": 2.55, "DD-PBE0": 2.55, "HISS": 2.94, "HSE06, relaxed": 2.55}}, {"site": "O 136 (In2Zn)", "trapped_electrons": {"of_the_highest_filled_level": "In with 4 O has 24% (and gains 0.73 e), Zn with 3 O has 17% (and gains 0.35 e)", "closest_of_those_metals": "In–Zn at 2.85 Å, against 3.47 in the perfect film"}, "film's_change": {"furthest_move": "In by 1.07 Å", "move_over_0.5_Å": "1 In and 1 Zn", "bonds_broken": "1 Zn–O", "bonds_made": "1 In–O"}, "atoms_within_3.5_Å_xyz": "Zn 1.25 0.63 0.86; In 0.42 -1.65 -0.64; O -1.68 -0.97 -1.99; O 0.74 2.55 1.33; O 0.00 1.69 -2.50; O -1.33 -2.76 0.30; In -1.93 1.07 -2.15; O 1.82 -0.18 2.56; Zn -0.96 2.92 0.75; O 2.73 1.60 0.06; O 1.95 -2.58 0.54; O -2.30 1.89 1.59", "formation_energy_eV": {"r²SCAN": 2.97, "HSE06": 2.71, "DD-PBE0": 2.72, "HISS": 3.02, "HSE06, relaxed": 2.72}}], "level_(+2/0)_from_the_conduction_edge_eV": {"r²SCAN": 0.41, "HSE06": 0.23, "DD-PBE0": -0.07, "HISS": 0.03, "HSE06, relaxed": 0.18}, "methods_agree_on_its_sign": false, "notes": ["In the search, the defect was undone at 38 minima of charge +2, and gains of up to 0.42 eV were added back at 73 of all 529.", "In the search's r²SCAN a refused minimum lay 0.15 eV (13% of the long-range barrier) under the lowest site, in a film that had relaxed for good, with the gain that was then known added back. It wasn't kept, as its own or a neighbouring minimum's test found a still lower film, though it may not have taken all that gain.", "Of the minima that the fit picked, 2 were converged and kept; 3 were passed over for a likely gain of the film's, which wasn't added back."], "run_times": ["rough r²SCAN relaxations of a search, in our DFT code, 115 runs (161 atoms): 143 to 1,816 s each on 4 vCPUs (AMD EPYC, Intel Xeon).", "relaxations with a learned potential, and not DFT, 2 runs (161 atoms): 58 to 64 s each on one shared H100.", "anneals by molecular dynamics, and relaxations with a learned potential, and not DFT, 2 runs (161 atoms): 211 to 220 s each on one shared H100.", "r²SCAN single points at the search's sites, with the search for lower states, in our DFT code, 6 runs (161 atoms): 64 to 116 s each on one H100.", "r²SCAN relaxation and single point, in our DFT code, 14 runs (161 to 162 atoms): 163 to 535 s each on 8 vCPUs (AMD EPYC, Intel Xeon).", "single points in HSE06, DD-PBE0, HISS, with the search for lower states, in our DFT code, 20 runs (161 atoms): 36 to 57 s each on one H100.", "HSE06 relaxation and single point, in our DFT code, 13 runs (161 atoms): 20 to 36 s each on one H100.", "single points in HSE06, DD-PBE0, HISS, with the search for lower states, in our DFT code (162 atoms): 38 s on one H200.", "HSE06 relaxation and single point, in our DFT code (162 atoms): 18 s on one H200.", "rough r²SCAN relaxations of a search, in our DFT code (162 atoms): 49 s on 8 vCPUs (AMD EPYC).", "single points in r²SCAN, HSE06, DD-PBE0, HISS, with the search for lower states, in our DFT code (162 atoms): 113 s on one H200.", "single points in HSE06, with the search for lower states, in our DFT code (162 atoms): 34 s on one H200.", "the whole cell's rough r²SCAN force constants, by finite differences, in our DFT code, 17 runs (161 atoms): 120 to 186 s each on one H100.", "r²SCAN saddle search and single point, in our DFT code, 7 runs (161 atoms): 234 to 678 s each on 8 vCPUs (AMD EPYC, Intel Xeon).", "HSE06 saddle search and single point, in our DFT code, 7 runs (161 atoms): 29 to 39 s each on one H100.", "the molecule O₂ in each method, in our DFT code (2 atoms): 44 s on one H200."]}